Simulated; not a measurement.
{"formula": "KCeInSe3", "space_group": "P2_1/m", "property": "plasma frequency and Fermi velocity", "method": {"name": "r²SCAN+rVV10", "program": "The DFT code and BoltzTraP2 26.3.1", "known_error": "In our tests on 28 metals, its plasma frequencies missed the measured ones by 13% in the median and were mostly too high, most of all in the magnets Fe and FeSn, at 1.7 and 2.6 times the measured."}, "notes": ["BoltzTraP2 interpolated the bands from 1156 irreducible k-points. The sums over the Fermi surface are at 300 K, without spin–orbit coupling. The plasma frequency is Drude's, unscreened. All electrons are taken to have one mean free path λ, which isn't calculated. Correlations that make electrons heavier are left out.", "These are the figures of the magnetic order that is given, and can change much with that order.", "Where Ce's 4f states lie at the Fermi level, their correlation can make the real velocity and plasma frequency far lower.", "The remaining notes are on the crystal's structure and ground state.", "r²SCAN leaves the 4f electron of trivalent Ce at the Fermi level, which can make an insulator a metal. A partly filled 4f shell has several states in r²SCAN, and a calculation can end in one that is up to 0.1 eV per atom above the lowest.", "r²SCAN+rVV10 can give a metal moments that are too large, or that the real one lacks, and can choose the wrong order."], "caution": "Some of these results are doubtful; see the notes after them.", "values": {"plasma_frequency_eV": 1.07, "rms_fermi_velocity_1e5_m_per_s": 1.08, "resistivity_times_mean_free_path_1e-16_ohm_m2": 116, "lowest_plasma_frequency_eV": 0.12, "highest_plasma_frequency_eV": 1.82, "resistivity_times_mean_free_path_along_best_axis_1e-16_ohm_m2": 40.4, "resistivity_times_mean_free_path_along_worst_axis_1e-16_ohm_m2": null, "spin_polarisation_of_current_percent": -31}, "structure": {"cell": {"a": 9.269, "b": 4.114, "c": 9.781, "beta": 99.48}, "sites": [["K", "2e", 0.166, 0.25, 0.2027], ["Ce", "2e", 0.6406, 0.25, 0.164], ["In", "2e", 0.1226, 0.25, 0.5579], ["Se", "2e", 0.1284, 0.25, 0.835], ["Se", "2e", 0.5814, 0.25, 0.8595], ["Se", "2e", 0.6864, 0.25, 0.4655]], "relaxed_in": "r²SCAN+rVV10", "starting_structure": "a calculated one from the Alexandria database"}, "ground_state": {"method": "r²SCAN+rVV10", "program": "dft", "energy_above_hull_meV_per_atom": 103, "magnetic_order": "ferromagnetic", "kind_of_order_is_decided_in_this_method": false}, "notes_on_the_results": {"notes": ["The plasma frequency is 1.82 eV along b, 0.30 at 3° from the normal to the bc plane and 0.12 at 3° from c, with a root mean square of 1.07.", "The resistivity times λ is 40.4 × 10⁻¹⁶ Ω m² along b, 1100 at 5° from the normal to the bc plane and 3400 at 5° from c, with a harmonic mean of 116. A product of over 999 isn't given as a value, since it is only rough, and the k-mesh's noise can make it far too low.", "The mean plasma frequency is 0.63 eV for the majority spin and 0.86 eV for the minority spin, which add in squares. In these sums the two spins have 1.11 and 0.03 states per eV and atom, with root-mean-square velocities of 0.65 and 5.06 × 10⁵ m/s. With one relaxation time, the current's spin polarisation is 31%, in favour of the minority spin.", "A plasma frequency under 0.2 eV may be mostly the k-mesh's noise.", "Its free electrons move almost only along one direction. Such a metal often opens a gap by a Peierls distortion, which needs a larger cell or less symmetry than the relaxation allows.", "The remaining notes are on the crystal's structure and ground state.", "The magnetic order is undecided, since the lowest states are too close to rank with confidence."]}, "run_times": {"this_property": ["r²SCAN+rVV10 single point with band energies, 8 runs (12 atoms, 240 k-points, spin-polarised): from 3.1 min (bands at 64 k-points) to 8.0 min (bands at 578 k-points) on 16 vCPUs (Intel Xeon), summing to 43 min.", "BoltzTraP2, band interpolation and Boltzmann transport, 4 runs (12 atoms, 6 bands): from 3 s (64 irreducible k-points) to 8 s (1,156 irreducible k-points) on 4 vCPUs (AMD EPYC), summing to 20 s.", "Together these used 12 vCPU-hours."]}}